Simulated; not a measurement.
{"formula": "K5AgO2S", "space_group": "P4/mmm", "property": "point defect", "of": {"defect": "O vacancy"}, "method": {"name": "r²SCAN+rVV10 supercell at one k-point, searched from several starting structures in PBEsol, corrected for its size, and set against HSE06's band edges", "program": "VASP 6.6.1, with our DFT code for the band edges and the permittivity, our DFT code for the search for higher spins, and pydefect 0.10.1 for the correction", "known_error": "Seven anion vacancies' levels were 0.6 eV from measured ones on average; formation energies were 0.5 eV off for Schottky and Frenkel pairs, nearly all in halides, and a like calculation of neutral oxygen vacancies was 0.8 eV off."}, "notes": ["Charges from +2 to 0 were calculated, in a supercell of 54 atoms whose images lie 11.6 Å apart. There, at one mean-value k-point, away from Γ, VASP relaxed four defect structures with PBEsol, and then, with r²SCAN+rVV10, the best at each charge that the defect held. A relaxation stops, often at its first step in the second functional, once it is predicted to gain under 4 meV more in the first or 8 meV in the second, and that gain is counted. One that runs out of steps may have up to 50 meV left. The size correction (after Kumagai and Oba) uses a static permittivity of 7.2 to 8.4 by axis.", "The remaining notes are on the crystal's structure and ground state.", "r²SCAN+rVV10 puts Cu's and Ag's filled d levels too high, so such a compound's gap is typically 0.6 to 1.1 eV too narrow, and can close."], "caution": "Some of these results are doubtful; see the notes after them.", "structure": {"cell": {"a": 5.166, "c": 9.114}, "sites": [["K", "1a", 0, 0, 0], ["K", "4i", 0, 0.5, 0.2394], ["Ag", "1b", 0, 0, 0.5], ["O", "2g", 0, 0, 0.2803], ["S", "1c", 0.5, 0.5, 0]], "relaxed_in": "r²SCAN+rVV10", "starting_structure": "a calculated one from the Open Quantum Materials Database"}, "values": {"host_band_gap_eV": 2.93, "stable_charges": null, "transition_levels": [{"charges": "+1/0", "above_valence_band_eV": 1.3, "below_conduction_band_eV": 1.63}], "formation_energy_with_fermi_level_at_valence_band_top_eV": {"+1": -0.02, "0": 1.28}, "formation_energy_with_fermi_level_in_mid_gap_eV": 1.28, "growth_for_these_energies": {"favours_the_defect": "most", "chemical_potentials_from_elements_at_0_K_eV": {"O": -2.72}, "in_equilibrium_with": ["the phases into which the crystal would decompose, in its place", "solid K₂S from the Materials Project", "solid K₂SO₄ from the Materials Project"]}, "unpaired_electrons": {"+1": 1, "0": 0}, "capture_of_a_carrier": {"charge_before": 1, "captures": "electron", "zero_phonon_line_eV": 1.63, "relaxation_energy_eV": 0.52, "mean_phonon_energy_meV": 46, "huang_rhys_factor": 11.3, "classical_barrier_to_nonradiative_capture_eV": 0.6, "emission_peak_if_radiative_eV": 1.11, "emission_width_at_300_K_eV": 0.43}}, "ground_state": {"method": "r²SCAN+rVV10", "program": "our DFT code", "energy_above_hull_meV_per_atom": 33, "magnetic_order": "none"}, "notes_on_the_results": {"notes": ["Aligned by the mean electrostatic potential, HSE06's valence-band top lies 0.70 eV below r²SCAN+rVV10's, and its conduction-band bottom 0.47 eV above r²SCAN+rVV10's, whose gap is 1.76 eV with the supercell's settings. Unless it is said below, a deep level stays put while those edges move, so its depth changes by that edge's shift.", "At a charge of +1, with one unpaired electron and 62% of the atoms' spin on one O and one Ag, its nearest Ag (at first 2.00 Å away) moves about 0.15 Å inwards. At a charge of 0, its nearest Ag (at first 2.00 Å away) moves about 0.15 Å inwards.", "These energies put the crystal 33 meV per atom above its competing phases of other formulas, so it is taken as level with them, which narrows the chemical potentials' range or fixes them.", "Where a closed shell's last filled and first empty orbitals lay close in energy and were at least partly localised, our DFT code relaxed it in r²SCAN+rVV10 both without spin and as a triplet. For the charge of +2, where they lay 0.03 eV apart, the triplet puts a hole into the valence band, and so isn't counted as a state of the defect; its total energy is 0.29 eV lower than the closed shell's. With the true, wider gap the defect might hold such a triplet, so the spin at +2 is unsure in r²SCAN+rVV10. No state with opposed spins and no net moment was sought.", "For the charge of +2 the higher spin is passed over only for how its spread carriers are counted. With the true, wider gap the defect might hold them otherwise than in r²SCAN+rVV10, and that spin might then be the lower. So the energy at a charge of +2 turns on that, and isn't settled. That leaves the list of stable charges unsettled.", "At a charge of +1 the defect can capture an electron from the conduction-band bottom, which frees 1.63 eV. The atoms then move, by 1.9 amu^½ Å in mass-weighted distance, and give 0.52 eV to phonons, so the emission peaks at 1.11 eV. Of that relaxation, 0.35 eV is the correction for the cell's size, mostly for the ions' polarisation beyond it. The motion and its forces are only those within the cell. By the forces that set off that motion, the phonons' mean energy is 46 meV, and so the Huang–Rhys factor is 11. That makes the band 0.36 eV wide at half its height in the cold, and 0.43 eV at 300 K. The two states' parabolas cross 0.60 eV up, which is the classical barrier to capture without light. Any error in HSE06's gap passes into these energies. Stiff modes rule the phonons' mean energy, so the Huang–Rhys factor is a lower bound. In our tests in GaN, this method's emission peaks were 0.15 to 0.9 eV too low.", "No run was made at a negative charge, since the search stops where PBEsol shows no level of the defect's own for more electrons, so such a state isn't ruled out.", "This method gives each carrier all of its band edge's move from r²SCAN to HSE06, or none of it, though a carrier may really take a part. Carriers that several atoms near the defect share are given none, which may leave the calculated state too low at a charge of +2 and +1. So the energy at a charge of +2 turns on that, and isn't settled.", "These numbers aren't settled, and are only for information. The charges that came out stable are +1 and 0. With the Fermi level at the valence-band top, the formation energy came out at 0.10 eV at a charge of +2.", "O₂ is taken as no richer than at 1000 K and 1 bar, and all else is at 0 K. With the Fermi level less than 0.02 eV above the valence-band top its energy is below zero, so it would form until it had pushed the Fermi level back.", "HSE06 often makes so wide a gap too narrow, by a few tenths of an eV or, in the widest, by over 2 eV, so levels may lie further from one edge or both than is given, and one just inside the true gap may be missed. The edges' error also passes into the formation energies of charged states, and of those with a shallow or localised carrier."]}, "run_times": {"this_property": ["Our DFT code, r²SCAN single point, 2 runs (9 atoms): 5 s (75 k-points) and 7 s (150 k-points) on 4 vCPUs.", "Our DFT code, r²SCAN single point with band energies, 3 runs (9 atoms): from 5 s (75 k-points, bands at 22 k-points) to 15 s (75 k-points, bands at 45 k-points) on 4 vCPUs (Intel Xeon), summing to 34 s.", "Our DFT code, HSE06 single point with band energies (9 atoms, 75 k-points, bands at 3 k-points): 51 s on 16 vCPUs (Intel Xeon).", "Our DFT code, r²SCAN DFPT Γ-point phonons, permittivity and Born charges with their ground state (9 atoms, 64 k-points, further k-points of its own for the field's response): 59 s on 4 vCPUs (Intel Xeon Platinum 8488C).", "pydefect, finite-size charge corrections, 7 runs: 2 to 3 s each on 4 vCPUs, summing to 17 s.", "Our DFT code, r²SCAN+rVV10 relaxation of a supercell's atoms, to compare its spins, 2 runs (53 atoms, 1 k-point, 3 steps): 4.4 min and 8.6 min (spin-polarised) on 4 vCPUs (Intel Xeon).", "Its runs, timed or not, include those on the perfect crystal, and any on an element, but not those behind its hull of competing phases."]}}